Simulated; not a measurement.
{"formula": "Mg5Ir", "space_group": "C2/m", "property": "electric field gradients and quadrupole couplings", "method": {"name": "r²SCAN", "program": "dft", "known_error": "These runs use's own PAW data, which differ from the ground state's."}, "notes": ["The gradients are for atoms at rest. Vzz is the tensor's principal value of largest size. A coupling is the size of eQVzz/h, for the isotope's tabulated quadrupole moment Q (Stone, IAEA, INDC(NDS)-0833, 2021). A site's number counts its element's sites in the structure's order.", "Spin–orbit coupling is left out, which can move the gradients at and beside Ir. In our tests it moved some heavy elements' by next to nothing, and Bi's in Bi₂Se₃ by over half."], "caution": "Some of these results are doubtful; see the notes after them.", "values": {"sites": {"Mg1": {"Vzz_1e21_V_per_m2": 0.53, "asymmetry": 0.95, "isotope": "25Mg", "quadrupole_coupling_size_MHz": 2.54, "highest_NQR_line_MHz": 0.677}, "Mg2": {"Vzz_1e21_V_per_m2": 1.31, "asymmetry": 0.37, "isotope": "25Mg", "quadrupole_coupling_size_MHz": 6.3, "highest_NQR_line_MHz": 1.84}, "Mg3": {"Vzz_1e21_V_per_m2": 1.43, "asymmetry": 0.03, "isotope": "25Mg", "quadrupole_coupling_size_MHz": 6.89, "highest_NQR_line_MHz": 2.07}, "Ir": {"Vzz_1e21_V_per_m2": 6.53, "asymmetry": 0.7, "Vzz_axis": "along c", "isotope": "191Ir", "quadrupole_coupling_size_MHz": 129, "highest_NQR_line_MHz": 69.5}}}, "structure": {"cell": {"a": 10.57, "b": 3.22, "c": 7.29, "beta": 110.69}, "sites": [["Mg", "2a", 0, 0, 0], ["Mg", "4i", 0.3393, 0, 0.2082], ["Mg", "4i", 0.356, 0, 0.6409], ["Ir", "2c", 0, 0, 0.5]], "relaxed_in": "r²SCAN", "starting_structure": "a calculated one from the Alexandria database"}, "ground_state": {"method": "r²SCAN", "program": "dft", "energy_above_hull_meV_per_atom": 77, "magnetic_order": "none"}, "notes_on_the_results": {"notes": ["By Löwdin's projections in the DFT code, Ir's d orbitals hold 8.76 electrons, and dxy + dx²−y² − (dxz + dyz)/2 − dz² is −0.08, with z along the axis of Vzz. These counts move charge from anions to cations, so they compare only between sites with like neighbours, and to about 0.03 electron. A positive imbalance makes Vzz more positive, but uneven p orbitals, which aren't counted, often outweigh it.", "The gradient at Ir is less sure than the known error says.", "At Mg1, Mg2 and Mg3, a coarser mesh of k-points may change the gradient by up to a quarter, or by 0.04 × 10²¹ V/m² where it is small.", "Where the asymmetry is near 1, Vzz's sign and axis say little."]}, "run_times": {"this_property": ["r²SCAN single point with electric field gradients (6 atoms, 3,528 k-points): 96 s on 4 vCPUs (Intel Xeon).", "r²SCAN single point with electric field gradients on a coarser k-mesh as a check (6 atoms, 1,760 k-points): 1.7 min on 4 vCPUs (Intel Xeon).", "r²SCAN single point (6 atoms, 800 k-points): 24 s on 4 vCPUs (AMD EPYC).", "Together these used 15 vCPU-minutes."]}}